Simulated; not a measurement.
{"formula": "PtIn10S10", "space_group": "Pbam", "property": "orbital make-up of the electronic states", "method": {"name": "r²SCAN+rVV10, with Löwdin's projections of the states", "program": "our DFT code", "known_error": "In our tests on 61 crystals, our DFT code and VASP agreed within 0.05 eV on a centre and 1 point on a share nine times in ten, but another choice of orbitals often changes a share by 10 to 60% of itself, and typically moves a centre by 0.1 eV, or by 0.3 for an early metal's d and 0.7 for a metal's p."}, "notes": ["Our DFT code projects the states on free atoms' orbitals, made orthogonal by Löwdin's method, and our own script averages over energy, so counts and shares are approximate.", "A shell's centre is the mean energy of the middle 80% of its filled states, over all its element's atoms, and its marks are the means around their 10% and 90% points. Its count includes its share of the bonds, so a formally empty shell has one too.", "Energies are from the valence-band top, and states are counted down to −12 eV, or −17 for In 5s, In 5p and S 3p. A shell may have gaps between its marks, so its centre is a mean and needn't be a level. Weight in a distant band can pull a mark far out, and the centre too.", "The shares of the highest filled and the lowest empty state are means over any states that are degenerate with them. Those within 0.3 eV can differ, since a flatter band nearby can outweigh that state.", "The rest of the states lies in shells that aren't named, such as most elements' outer s, or in no orbital, as between the atoms. Most metals' empty p shells aren't projected on, so their neighbours' counts and shares take in part of that weight.", "These states are calculated without spin–orbit coupling, which would split In 5p and Pt 5d."], "caution": "The crystal's structure or ground state is in some doubt; see the notes after the results.", "structure": {"cell": {"a": 11.43, "b": 11.96, "c": 7.361}, "sites": [["Pt", "2a", 0, 0, 0], ["In", "4f", 0, 0.5, 0.2681], ["In", "4g", 0.1666, 0.1517, 0], ["In", "4h", 0.1419, 0.2197, 0.5], ["In", "8i", 0.1248, 0.9061, 0.2503], ["S", "4g", 0.1107, 0.6093, 0], ["S", "4h", 0.0752, 0.7671, 0.5], ["S", "4h", 0.2213, 0.0331, 0.5], ["S", "8i", 0.1678, 0.3244, 0.2193]], "relaxed_in": "r²SCAN+rVV10", "starting_structure": "a calculated one from the Open Quantum Materials Database"}, "values": {"filled_shells": {"Pt 5d": {"electrons_per_atom": 8.9, "centre_eV": -2.99, "lower_mark_eV": -4.2, "upper_mark_eV": -2.1}, "In 5s": {"electrons_per_atom": 1.1, "centre_eV": -4.83, "lower_mark_eV": -9.9, "upper_mark_eV": -0.8}, "In 5p": {"electrons_per_atom": 1.5, "centre_eV": null, "lower_mark_eV": null, "upper_mark_eV": -0.8}, "S 3p": {"electrons_per_atom": 4.6, "centre_eV": -2.65, "lower_mark_eV": -5.5, "upper_mark_eV": -0.9}}, "shares_within_0.3_eV_of_the_valence_band_top_percent": {"S 3p": 53, "In 5p": 24, "In 5s": 19, "the rest": 3}, "shares_within_0.3_eV_of_the_conduction_band_bottom_percent": {"In 5s": 52, "S 3p": 28, "In 5p": 11, "Pt 5d": 1, "the rest": 8}, "shares_of_the_highest_filled_state_percent": {"S 3p": 46, "In 5p": 27, "In 5s": 23, "the rest": 4}, "shares_of_the_lowest_empty_state_percent": {"In 5s": 55, "S 3p": 25, "In 5p": 9, "Pt 5d": 2, "the rest": 9}}, "ground_state": {"method": "r²SCAN+rVV10", "program": "our DFT code", "energy_above_hull_meV_per_atom": 28, "magnetic_order": "none"}, "notes_on_the_results": {"notes": ["Part of In 5p lies far down, among the s bands, which pull its lower mark down to −12.8 eV, and can pull its centre too, which comes out at −4.61 eV, so neither is given as a value.", "The remaining notes are on the crystal's structure and ground state.", "The ground state's band edges weren't searched for again with spin–orbit coupling, so its gap with that may be too wide.", "In r²SCAN+rVV10, a gap as narrow as this crystal's is often half the real one, or less."]}, "run_times": {"this_property": ["Our DFT code, r²SCAN+rVV10 single point with density of states (42 atoms, 36 k-points, 200-point k-mesh for the density of states): 2.6 min on 16 vCPUs (Intel Xeon)."]}}